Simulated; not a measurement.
{"formula": "ThHfCo2H6", "space_group": "R-3m", "property": "orbital make-up of the electronic states", "method": {"name": "r²SCAN, with Löwdin's projections of the states", "program": "our DFT code", "known_error": "In our tests on 61 crystals, our DFT code and VASP agreed within 0.05 eV on a centre and 1 point on a share nine times in ten, but another choice of orbitals often changes a share by 10 to 60% of itself, and typically moves a centre by 0.1 eV, or by 0.3 for an early metal's d and 0.7 for a metal's p."}, "notes": ["Our DFT code projects the states on free atoms' orbitals, made orthogonal by Löwdin's method, and our own script averages over energy, so counts and shares are approximate.", "A shell's centre is the mean energy of the middle 80% of its filled states, over all its element's atoms, and its marks are the means around their 10% and 90% points. Its count includes its share of the bonds, so a formally empty shell has one too.", "Energies are from the Fermi level, and states are counted down to −12 eV, or −17 for Th 6d and Hf 5d. A shell may have gaps between its marks, so its centre is a mean and needn't be a level. Weight in a distant band can pull a mark far out, and the centre too.", "Densities of states are of both spins, and are converged to about 5%, except beside narrow peaks and in dips. Those at the Fermi level are averaged over about 0.1 eV, so beside a steep edge they take in its tail.", "The rest of the states lies in shells that aren't named, such as most elements' outer s, or in no orbital, as between the atoms. Most metals' empty p shells aren't projected on, so their neighbours' counts and shares take in part of that weight.", "The d shell of Th is wide enough to take in part of the neighbours' states, so its weight in the filled states and at the Fermi level can be too high.", "The f shell of Th is empty in the free atom, so its count is mixed in from other states, and its weight in the filled states and at the Fermi level depends much on the projection.", "These states are calculated without spin–orbit coupling, which would split Hf 5d, Th 5f and Th 6d.", "The remaining notes are on the crystal's structure and ground state.", "r²SCAN can give a metal moments that are too large, or that the real one lacks, and can choose the wrong order."], "structure": {"cell": {"a": 4.452, "c": 16.109}, "sites": [["Th", "3a", 0, 0, 0], ["Hf", "3b", 0, 0, 0.5], ["Co", "6c", 0, 0, 0.211], ["H", "18h", 0.1612, 0.8388, 0.3981]], "relaxed_in": "r²SCAN", "starting_structure": "a calculated one from the Alexandria database"}, "values": {"filled_shells": {"Th 6d": {"electrons_per_atom": 2.6, "centre_eV": -4.34, "lower_mark_eV": -7.5, "upper_mark_eV": -1.0}, "Th 5f": {"electrons_per_atom": 0.6, "centre_eV": -2.71, "lower_mark_eV": -5.8, "upper_mark_eV": -0.6}, "Hf 5d": {"electrons_per_atom": 3.1, "centre_eV": -3.25, "lower_mark_eV": -6.7, "upper_mark_eV": -1.0}, "Co 3d": {"electrons_per_atom": 7.8, "centre_eV": -1.98, "lower_mark_eV": -4.2, "upper_mark_eV": -0.8}, "H 1s": {"electrons_per_atom": 1.1, "centre_eV": -5.88, "lower_mark_eV": -8.1, "upper_mark_eV": -2.7}}, "states_at_the_fermi_level_per_eV_per_atom": 0.067, "mean_states_per_eV_per_atom_in_ranges_from_the_fermi_level": {"−1.5 to 0 eV": 0.47, "−0.3 to 0 eV": 0.075, "0 to 0.3 eV": 0.07, "0 to 1.5 eV": 0.23}, "shares_at_the_fermi_level_percent": {"Co 3d": 32, "Hf 5d": 21, "Th 6d": 20, "Th 5f": 10, "H 1s": 7, "the rest": 10}, "states_at_the_fermi_level_per_eV_per_atom_of_its_element": {"Th 6d": 0.14, "Th 5f": 0.064, "Hf 5d": 0.14, "Co 3d": 0.11, "H 1s": 0.008}}, "ground_state": {"method": "r²SCAN", "program": "our DFT code", "energy_above_hull_meV_per_atom": 0, "magnetic_order": "ferromagnetic"}, "notes_on_the_results": {"notes": ["Within 1.5 eV of the Fermi level the density of states, per eV and atom and averaged over about 0.1 eV, is highest (0.85) at −1.45 eV. Within 1.5 eV of the Fermi level it is lowest (0.066) at +0.05 eV."]}, "run_times": {"this_property": ["Our DFT code, r²SCAN single point with density of states (10 atoms, 10×10×10 k-mesh, 18×18×18 k-mesh for the density of states, spin-polarised): 24 s on 16 vCPUs (AMD EPYC)."]}}